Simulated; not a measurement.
{"formula": "VFeNiGa", "space_group": "F-43m", "property": "band gap", "method": {"name": "HSE06, without phonons or spin–orbit coupling", "program": "dft", "known_error": "In our tests HSE06 closed several narrow gaps, of up to 0.3 eV, and an optical one of 0.75 eV. A zero can also be false where the real crystal has a lower symmetry."}, "notes": ["The remaining notes are on the crystal's structure and ground state.", "r²SCAN puts the magnetic metals Cr, Fe and Co too low in energy beside many of their compounds, so one that has been made can seem unstable, most of all where that element is among its competing phases.", "r²SCAN can give a metal moments that are too large, or that the real one lacks, and can choose the wrong order."], "caution": "The crystal's structure or ground state is in some doubt; see the notes after the results.", "structure": {"cell": {"a": 5.771}, "sites": [["V", "4a", 0, 0, 0], ["Fe", "4c", 0.25, 0.25, 0.25], ["Ni", "4d", 0.75, 0.75, 0.75], ["Ga", "4b", 0.5, 0.5, 0.5]], "relaxed_in": "r²SCAN", "starting_structure": "a calculated one from the Open Quantum Materials Database"}, "values": {"band_gap_eV": 0.0}, "ground_state": {"method": "r²SCAN", "program": "dft", "energy_above_hull_meV_per_atom": 38, "band_gap_eV": 0.0, "magnetic_order": "antiferromagnetic"}, "notes_on_the_results": {"notes": ["The remaining notes are on the crystal's structure and ground state.", "In its magnetic order, a distortion strains the crystal by up to 0.9%, which is averaged out in the structure that is given."]}, "run_times": {"this_property": ["HSE06 single point with band energies (8 atoms, 245 k-points, bands at 10 k-points, spin-polarised): 91 s on 16 vCPUs (Intel Xeon).", "HSE06 single point (8 atoms, 245 k-points, spin-polarised): 58 s on 16 vCPUs (Intel Xeon).", "Together these used 40 vCPU-minutes."]}}